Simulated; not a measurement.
{"property": "adsorption energy", "adsorbate": "CF4", "adsorbate_name": "carbon tetrafluoride", "adsorbate_formula": "CF4", "surface": "Mo(110), with half a layer of O in threefold hollows (2×1)", "series": ["Adsorption of the fluoromethanes on Mo(110), with half a layer of O in threefold hollows (2×1), changing the number of F", "Adsorption of the fluorocarbons on Mo(110), with half a layer of O in threefold hollows (2×1), changing the carbon frame", "Adsorption of compounds of C on Mo(110), with half a layer of O in threefold hollows (2×1), changing the ligands", "Adsorption of the compounds MF4 on Mo(110), with half a layer of O in threefold hollows (2×1), changing the central atom M", "Adsorption of CF4 on metals with adsorbed O, changing the metal, with its usual cover of O", "Adsorption of CF4 on the metals, nitrides and oxides that meet in selective deposition, changing the surface"], "definition": "The energy of the slab with one adsorbate, less those of the relaxed clean slab and the free adsorbate, so that a negative one means binding. It has no zero-point, thermal or spin–orbit term.", "method": "Plane-wave PAW DFT, with a dipole correction and Gaussian smearing of 0.2 eV, extrapolated to none. r²SCAN+rVV10 relaxed the slabs at a cutoff of 570 eV with a Γ-centred 3×3 mesh. rev-vdW-DF2 and vdW-DF2 each relaxed the lowest structure and its references again, with no search of its own (so a looser form may be lower in it) and with the slab scaled to its own lattice, at 510 eV (570 for vdW-DF2). The free adsorbate is in a box, at Γ with 0.01 eV of smearing. The DFT code's cutoffs are the middle of a smooth edge, and its single points have its search for lower electronic states. The slab's runs have no spin.", "slab": "The slab was cut from the bulk crystal, with 4 atomic layers. The lowest 2 are held at the bulk's places. Its cell has 64 Mo and 8 O, and one adsorbate on one side, which is 0.89 per nm².", "search": "The learned potential PET-MAD with D3 and another learned potential proposed poses from 208 starts and 48 further moves. DFT took a few steps in 10 trials, and went on to relax 4. The search was for the whole molecule, and didn't look for its reactions, whose products may lie much lower. Starts were put in contact, so a barrier may lie between the gas and a structure here.", "known_errors": "This sort of face wasn't checked against measurements. On others r²SCAN+rVV10 mostly bound small adsorbates too strongly, with mean errors of 23% for atoms, radicals and CO on bare metals, 31% for other molecules there and 41% on bare conducting compounds. Against the RPA on its own structures, on Cu, Ru, Mo and TiN, r²SCAN+rVV10 bound molecules more strongly by 0.42 eV on average (44%, in 38 cases), and atoms and radicals by 0.45 eV (12%, in 17). rev-vdW-DF2 did so by 21% and 13%. In 70 random cases, two searches that were at least as thorough as this one differed by over 0.05 eV in five (by up to 1.2 eV, or about 50%), and in a sixth only one of them found a minimum with the molecule whole. So a lower structure is missed in a few per cent or more. In 25 cases, 1.3 to 2 times the area moved the energy by 0.02 eV on average (1%), and 0.19 at most. On ten metallic faces two more held layers moved CO's and O's energies by 0.06 eV on average (2%), and by 0.13 at most.", "notes": ["The pattern of O is borrowed from W(110)."], "adsorption_energy_eV": {"r²SCAN+rVV10": -0.27, "rev-vdW-DF2": -0.18, "vdW-DF2": -0.21}, "agreement": "The 3 functionals agree on the sign. They span 0.09 eV, or 33% of r²SCAN+rVV10's value.", "in_r²SCAN+rVV10": {"geometry": {"about": "A bond here is a distance within 0.4 Å of the sum of two covalent radii, or 0.3 Å with H.", "binding": "No atom of it is within bonding distance of the surface, and it has no ordinary hydrogen bond.", "pair_that_comes_nearest_to_a_bond_ang": {"adsorbate F to surface Mo": 3.33}, "height_of_its_lowest_F_over_the_outermost_O_ang": 2.0, "its_most_changed_bonds_free_and_adsorbed_ang": {"C–F": [[1.324, 1.332], [1.324, 1.316], [1.324, 1.329], [1.324, 1.321]]}, "largest_move_in_the_slab_but_for_H_ang": {"Mo": 0.0}, "shortest_distance_to_its_periodic_images_ang": 8.74}, "parts_of_the_energy_eV": {"straining_the_slab": 0.0, "straining_the_adsorbate": 0.0, "joining_the_two_in_those_shapes": -0.27}, "rVV10's_term_within_the_whole_eV": -0.2, "bader_charges_e": {"net_on_the_adsorbate's_atoms": -0.03}, "dipole_of_the_free_adsorbate_debye": 0.0, "work_function_clean_and_covered_eV": [5.17, 5.04], "d_band_centre_of_the_clean_site_from_the_fermi_level_eV": {"Mo": -0.29}, "vibrations": {"about": "Harmonic and unscaled. The slab is fixed. Modes against the surface are rough, and those under 100 cm⁻¹ aren't listed.", "free_per_cm": [1242, 1238, 1238, 901, 623, 623, 623, 429, 429], "adsorbed_per_cm": [1253, 1232, 1192, 898, 621, 621, 619, 430, 428], "change_of_zero_point_energy_on_adsorption_eV": 0.01}, "structure": {"about": "In Å, from the slab's nearest atom, with z along the outward normal.", "cell_ang": [[10.891, 0.0, 0.0], [-3.63, 10.268, 0.0], [0.0, 0.0, 25.0]], "adsorbate": ["C 1.62 0.56 2.76", "F 2.19 -0.45 2.12", "F 1.70 1.66 2.00", "F 0.36 0.29 3.01", "F 2.27 0.78 3.89"], "nearest_atoms_of_the_slab": ["O 0.00 0.00 0.00", "O 0.90 -2.57 0.00", "Mo 0.53 1.62 -1.12", "Mo 1.44 -0.94 -1.12", "O -0.91 2.57 0.00", "Mo 3.12 1.73 -1.18", "O 4.53 2.57 0.00", "Mo 4.03 -0.84 -1.18", "O 5.44 0.00 0.00", "Mo 2.21 4.30 -1.18"]}}, "as_the_other_functionals_relaxed_it": {"rev-vdW-DF2": {"lattice_longer_by_percent": 0.1, "distance_from_its_F_to_Mo_ang": 3.54}, "vdW-DF2": {"lattice_longer_by_percent": 2.7, "distance_from_its_F_to_Mo_ang": 3.56}}, "orbital_levels_from_the_vacuum_eV": {"about": "An empty level within 1.2 eV of the vacuum is left out.", "r²SCAN+rVV10": {"free_adsorbate": {"highest_filled": -10.92}}}, "runs_below": "They are those on the slab with its adsorbate, and any that ran out of memory. The references' had like inputs, and are left out with their warnings. The first steps were stopped after six on purpose, which the DFT code can call a failure.", "run_times": ["relaxations with a learned potential, and not DFT (77 atoms): 21 s on one shared H100.", "search for poses with the learned potential PET-MAD-S 1.6.0 and D3 (77 atoms): 770 s on 16 vCPUs (AMD EPYC).", "r²SCAN+rVV10 first steps from several poses in the DFT code, 3 runs (77 atoms): 853 to 1,580 s each on 8 vCPUs (AMD EPYC).", "r²SCAN+rVV10 relaxation, 4 runs (77 atoms): 261 to 2,265 s each on 8 vCPUs (Intel Xeon).", "r²SCAN+rVV10 forces at displaced structures, for vibrations, in the DFT code (77 atoms): 4,881 s on 8 vCPUs (AMD EPYC).", "run in the DFT code that needed more memory, 2 runs: 453 to 1,072 s each on 8 vCPUs (AMD EPYC, Intel Xeon).", "r²SCAN+rVV10 single point (77 atoms): 726 s on 16 vCPUs (Intel Xeon).", "r²SCAN+rVV10 single point, 3 runs (77 atoms): 316 to 479 s each on 8 vCPUs (AMD EPYC).", "rev-vdW-DF2 relaxation (77 atoms): 473 s on 8 vCPUs (AMD EPYC).", "rev-vdW-DF2 single point (77 atoms): 123 s on 8 vCPUs (Intel Xeon).", "vdW-DF2 relaxation (77 atoms): 643 s on 8 vCPUs (AMD EPYC).", "vdW-DF2 single point (77 atoms): 380 s on 8 vCPUs (Intel Xeon)."]}